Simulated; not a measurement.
{"formula": "Ti3Ni2Rh", "space_group": "P4/mmm", "property": "relaxed structure and formation energy", "method": {"name": "r²SCAN", "program": "dft", "known_error": "On alloys and other crystals with few anions or none in our tests, it missed measured formation enthalpies by 0.05 eV per atom and volumes by 1.5% on average. Its competing phases and elements may have used any of our builds. Put on one zero, their energies agreed within 0.13 meV per atom in nine of ten, but about one magnetic run in fifty ended in another state."}, "notes": ["A learned potential took the relaxation's first steps, and DFT finished it. No distortion of lower symmetry was looked for, except any that an order of spins or orbitals brings, so the crystal may be unstable against one.", "The hull is built from a list of measured and predicted phases of these elements, in the same method. Most of those were relaxed by a learned potential and then loosely by DFT, which in a few left the potential's cell as it was.", "In our tests the cohesive energies of 22 transition metals missed by 0.4 eV per atom on average, and a compound carries its elements' errors in proportion.", "The states at the Fermi level are averaged over about 0.1 eV.", "A label such as Ti1 counts that element's sites, in the structure's order.", "The formation energy is relative to ω-Ti (lower in r²SCAN than its usual form), ferromagnetic fcc Ni and fcc Rh.", "Our list of phases has no other structure of this formula, so none was compared.", "r²SCAN can give a metal moments that are too large, or that the real one lacks, and can choose the wrong order."], "caution": "Some of these results are doubtful; see the notes after them.", "structure": {"cell": {"a": 2.994, "c": 9.31}, "sites": [["Ti", "1a", 0, 0, 0], ["Ti", "2g", 0, 0, 0.3244], ["Ni", "2h", 0.5, 0.5, 0.1813], ["Rh", "1d", 0.5, 0.5, 0.5]], "relaxed_in": "r²SCAN", "before_relaxation": {"source": "a calculated one from the Alexandria database", "space_group": "P4/mmm", "cell": {"a": 3.049, "c": 9.111}, "sites": [["Ti", "1a", 0, 0, 0], ["Ti", "2g", 0, 0, 0.3232], ["Ni", "2h", 0.5, 0.5, 0.1649], ["Rh", "1d", 0.5, 0.5, 0.5]]}}, "values": {"formation_energy_eV_per_atom": -0.49, "energy_above_hull_meV_per_atom": 66, "cohesive_energy_eV_per_atom": 5.29, "band_gap_eV": 0.0, "states_at_fermi_level_per_eV_per_atom": 0.85, "unenhanced_sommerfeld_coefficient_mJ_per_K2_per_mol_of_atoms": 2.01, "density_g_per_cm3": 7.24, "volume_Å3_per_atom": 13.91, "magnetic_order": "ferromagnetic", "kind_of_order_is_decided_in_this_method": false, "net_moment_μB_per_formula_unit": 0.78, "dimensions_of_bonding": 3, "is_polar": false, "nearest_neighbours_Å": {"Ti–Ni": 2.5, "Ti–Rh": 2.67}, "neighbours": {"Ti1": "8 Ni at 2.71 Å and 6 Ti (4 at 2.99 and 2 at 3.02 Å)", "Ti2": "4 Ni at 2.50 Å, 4 Rh at 2.67 Å and 6 Ti (4 at 2.99, 1 at 3.02 and 1 at 3.27 Å)", "Ni": "8 Ti (4 at 2.50 and 4 at 2.71 Å), 1 Rh at 2.97 Å and 4 Ni at 2.99 Å", "Rh": "8 Ti at 2.67 Å, 2 Ni at 2.97 Å and 4 Rh at 2.99 Å"}, "lowest_mixture_of_other_formulas": [{"formula": "Ti2Rh", "space_group": "I4/mmm", "share_of_atoms": 0.5, "formation_energy_eV_per_atom": -0.667, "structure_is_from": "the Materials Project"}, {"formula": "TiNi3", "space_group": "P6_3/mmc", "share_of_atoms": 0.333, "formation_energy_eV_per_atom": -0.465, "structure_is_from": "the Materials Project"}, {"formula": "TiNi", "space_group": "Cmcm", "share_of_atoms": 0.167, "formation_energy_eV_per_atom": -0.4, "structure_is_from": "the Materials Project"}], "energy_above_that_mixture_meV_per_atom": 66}, "notes_on_the_results": {"notes": ["The magnetic order is undecided, since the lowest states are too close to rank with confidence."]}, "run_times": {"relaxation_and_ground_state": ["The learned potential PET-OMat, first guess at the structure, which DFT may not use (6 atoms): 10 s on 4 vCPUs (Intel Xeon).", "r²SCAN single point, 35 runs: from 7 s (6 atoms, 392 k-points, light settings) to 47 s (12 atoms, 200 k-points, spin-polarised, light settings) on 4 vCPUs (Intel Xeon), summing to 13 min.", "r²SCAN single point, 5 runs (spin-polarised): from 17 s (12 atoms, 576 k-points) to 40 s (24 atoms, 128 k-points, light settings) on 16 vCPUs (Intel Xeon), summing to 2.1 min.", "r²SCAN relaxation (6 atoms, 486 k-points, 8 steps): 21 s on 4 vCPUs (Intel Xeon).", "r²SCAN relaxation, 3 runs (spin-polarised): from 16 s (6 atoms, 486 k-points, 9 steps) to 38 s (12 atoms, 242 k-points, 8 steps) on 16 vCPUs (Intel Xeon), summing to 79 s.", "r²SCAN single point, 2 runs (12 atoms, spin-polarised, light settings): 53 s (196 k-points) and 70 s (200 k-points) on 4 vCPUs (Intel Xeon).", "r²SCAN single point with band energies (6 atoms, 1,152 k-points, bands at 247 k-points, spin-polarised): 27 s on 16 vCPUs (Intel Xeon).", "Together these used 2.1 vCPU-hours."]}}